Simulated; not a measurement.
{"formula": "LaAl2Ge2", "space_group": "P-3m1", "property": "vacancy", "of": {"defect": "Al vacancy", "charge": 0}, "method": {"name": "r²SCAN supercell, relaxed in a fixed cell", "program": "dft", "known_error": "In 25 pure metals the vacancy's energy was 0.3 eV from the measured one on average and up to 1.1 eV off; no alloy or metallic compound was checked, and of magnetic compounds only two oxides, whose O vacancies were 0.3 and 0.9 eV too high."}, "notes": ["It is in a supercell of 50 atoms that repeats every 10.3 Å.", "Its cell was run without spin, so no moment was looked for.", "In the compound the chemical potential of Al is at most its element's, and wherever it is lower, the vacancy costs less by as much."], "structure": {"cell": {"a": 4.285, "c": 7.07}, "sites": [["La", "1a", 0, 0, 0], ["Al", "2d", "1/3", "2/3", 0.3644], ["Ge", "2d", "1/3", "2/3", 0.7271]], "relaxed_in": "r²SCAN", "starting_structure": "a measured one from the Crystallography Open Database"}, "values": {"formation_energy_with_its_atom_put_in_its_element_eV": 0.44, "the_same_with_no_atom_moved_eV": 0.73, "element_as": "fcc Al (space group Fm-3m)", "change_of_net_moment_muB": null}, "ground_state": {"method": "r²SCAN", "program": "dft", "energy_above_hull_meV_per_atom": 0, "magnetic_order": "none"}, "notes_on_the_results": {"notes": ["Relaxing moves the nearest atoms: 4 Ge by between 0.05 Å inwards and 0.19 Å outwards.", "A learned potential (PET-OMat) gave DFT its first guess, and found no other low minimum by pushing the atoms around this vacancy."]}, "run_times": {"this_property": ["The learned potential PET-OMat, relaxations of a supercell with a vacancy (49 atoms, 1 defect position): 18 s on 16 vCPUs (Intel Xeon).", "r²SCAN relaxation in a fixed cell, 2 runs (18 k-points): 51 s (50 atoms, 4 steps) and 55 s (49 atoms, 5 steps) on 16 vCPUs (AMD EPYC).", "r²SCAN single point, 3 runs: from 18 s (5 atoms, 1,440 k-points) to 3.5 min (49 atoms, 144 k-points) on 16 vCPUs (AMD EPYC), summing to 4.3 min.", "r²SCAN single point (5 atoms, 180 k-points): 9 s on 4 vCPUs (AMD EPYC).", "Together these used 1.7 vCPU-hours.", "Its runs, timed or not, include those on the perfect crystal, but not any shared ones behind its element's energy."]}}